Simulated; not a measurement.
{"formula": "Sc(SH)S", "space_group": "Cmc2_1", "property": "electric field gradients and quadrupole couplings", "method": {"name": "r²SCAN+rVV10", "program": "dft", "known_error": "In our tests on 74 crystals, 83 quadrupole couplings of various elements lay typically 10% from the measured ones, and within 25% four times in five, though small ones can be far off."}, "notes": ["The gradients are for atoms at rest. Vzz is the tensor's principal value of largest size. A coupling is the size of eQVzz/h, for the isotope's tabulated quadrupole moment Q (Stone, IAEA, INDC(NDS)-0833, 2021). A site's number counts its element's sites in the structure's order.", "Our tests had no ²H.", "The remaining notes are on the crystal's structure and ground state.", "The gap in r²SCAN+rVV10 is typically 20 to 30% too narrow, by our tests."], "caution": "Some of these results are doubtful; see the notes after them.", "structure": {"cell": {"a": 3.745, "b": 16.595, "c": 5.087}, "sites": [["Sc", "4a", 0, 0.1898, 0], ["H", "4a", 0, 0.4443, 0.2763], ["S", "4a", 0, 0.2002, 0.5011], ["S", "4a", 0, 0.4171, 0.5266]], "relaxed_in": "r²SCAN+rVV10", "starting_structure": "a calculated one, made by putting other elements into a structure from the Materials Project or the Crystallography Open Database and relaxing it with the learned potential PET-OMat"}, "values": {"sites": {"Sc": {"Vzz_1e21_V_per_m2": 1.04, "asymmetry": 0.07, "Vzz_axis": "towards a neighbouring S", "isotope": "45Sc", "quadrupole_coupling_size_MHz": 5.53, "highest_NQR_line_MHz": 1.18}, "H": {"Vzz_1e21_V_per_m2": 2.09, "asymmetry": 0.02, "isotope": "2H", "quadrupole_coupling_size_MHz": 0.144, "highest_NQR_line_MHz": 0.109}, "S1": {"Vzz_1e21_V_per_m2": 1.0, "asymmetry": 0.92, "isotope": "33S", "quadrupole_coupling_size_MHz": 1.68, "highest_NQR_line_MHz": 0.952}, "S2": {"Vzz_1e21_V_per_m2": 14.2, "asymmetry": 0.05, "isotope": "33S", "quadrupole_coupling_size_MHz": 23.8, "highest_NQR_line_MHz": 11.9}}}, "ground_state": {"method": "r²SCAN+rVV10", "program": "dft", "energy_above_hull_meV_per_atom": 29, "magnetic_order": "none"}, "notes_on_the_results": {"notes": ["Among the atoms of Sc, Vzz lies along 2 different directions.", "Where the asymmetry is near 1, Vzz's sign and axis say little."]}, "run_times": {"this_property": ["r²SCAN+rVV10 single point with electric field gradients (8 atoms, 280 k-points): 17 s on 4 vCPUs (Intel Xeon)."]}}